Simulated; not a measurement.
{"formula": "BaZrSi2O7", "space_group": "C2", "property": "relaxed structure and formation energy", "method": {"name": "r²SCAN", "program": "dft", "known_error": "On oxides and halides in our tests, it missed measured formation enthalpies by 0.07 eV per atom and volumes by 1% on average. Its competing phases and elements may have used any of our builds. Put on one zero, their energies agreed within 0.13 meV per atom in nine of ten, but about one magnetic run in fifty ended in another state."}, "notes": ["A learned potential took the relaxation's first steps, and DFT finished it. No distortion of lower symmetry was looked for, except any that an order of spins or orbitals brings, so the crystal may be unstable against one.", "The hull is built from a list of measured and predicted phases of these elements, in the same method. Most of those were relaxed by a learned potential and then loosely by DFT, which in a few left the potential's cell as it was.", "In our tests the cohesive energies of 22 transition metals missed by 0.4 eV per atom on average, and a compound carries its elements' errors in proportion.", "A label such as O1 counts that element's sites, in the structure's order.", "The formation energy is relative to bcc Ba, ω-Zr (lower in r²SCAN than its usual form), diamond Si and O₂ molecules.", "The gap in r²SCAN is typically 20 to 30% too narrow, by our tests."], "caution": "Some of these results are doubtful; see the notes after them.", "structure": {"cell": {"a": 7.192, "b": 8.848, "c": 4.718, "beta": 98.82}, "sites": [["Ba", "2a", 0, 0, 0], ["Zr", "2a", 0, 0.5931, 0], ["Si", "4c", 0.2066, 0.2704, 0.4312], ["O", "2b", 0, 0.2029, 0.5], ["O", "4c", 0.1481, 0.77, 0.2739], ["O", "4c", 0.164, 0.4287, 0.2533], ["O", "4c", 0.2117, 0.6449, 0.7721]], "relaxed_in": "r²SCAN", "before_relaxation": {"source": "a calculated one from the Alexandria database", "space_group": "C2", "cell": {"a": 7.26, "b": 8.983, "c": 4.771, "beta": 99}, "sites": [["Ba", "2a", 0, 0, 0], ["Zr", "2a", 0, 0.5955, 0], ["Si", "4c", 0.206, 0.273, 0.4288], ["O", "2b", 0, 0.2055, 0.5], ["O", "4c", 0.147, 0.7715, 0.2777], ["O", "4c", 0.1634, 0.4309, 0.2529], ["O", "4c", 0.2138, 0.6484, 0.7762]]}}, "values": {"formation_energy_eV_per_atom": -3.268, "energy_above_hull_meV_per_atom": 76, "cohesive_energy_eV_per_atom": 6.63, "band_gap_eV": 4.91, "gap_is_direct": false, "least_direct_gap_eV": 5.08, "density_g_per_cm3": 4.44, "volume_Å3_per_atom": 13.49, "magnetic_order": "none", "dimensions_of_bonding": 3, "is_polar": true, "nearest_neighbours_Å": {"Si–O": 1.61, "Zr–O": 2.05, "Ba–O": 2.53}, "neighbours": {"Ba": "8 O (4 at 2.53 to 2.55 and 4 at 2.92 to 2.96 Å)", "Zr": "6 O (2 at 2.05, 2 at 2.12 and 2 at 2.20 Å) [ZrO₆ octahedron, angles 79 to 105°]", "Si": "4 O at 1.61 to 1.68 Å [SiO₄ tetrahedron, angles 105 to 119°]", "O1": "2 Si at 1.68 Å (138° apart) and 2 Ba at 2.96 Å", "O2 and O4": "1 Si at 1.61 to 1.63 Å, 1 Zr at 2.05 to 2.20 Å (Si–O–Zr 135 to 145°) and 1 Ba at 2.53 to 2.55 Å", "O3": "1 Si at 1.64 Å, 1 Zr at 2.12 Å (Si–O–Zr 157°) and 1 Ba at 2.92 Å"}, "shortest_distances_of_other_pairs_Å": {"Si–Si": 3.14, "Ba–Si": 3.34, "Zr–Si": 3.52, "Ba–Zr": 3.6}, "lowest_mixture_of_other_formulas": [{"formula": "BaZrSi3O9", "space_group": "P-6c2", "share_of_atoms": 0.636, "formation_energy_eV_per_atom": -3.291, "structure_is_from": "the Materials Project"}, {"formula": "BaSiO3", "space_group": "C2/c", "share_of_atoms": 0.227, "formation_energy_eV_per_atom": -3.243, "structure_is_from": "the Materials Project"}, {"formula": "ZrO2", "space_group": "P2_1/c", "share_of_atoms": 0.136, "formation_energy_eV_per_atom": -3.742, "structure_is_from": "the Materials Project"}], "energy_above_that_mixture_meV_per_atom": 74}, "notes_on_the_results": {"notes": ["Through its 8 O, Ba shares edges with 3 Zr and 2 Si, and corners with 2 Ba and 6 Si. Through its 6 O, Zr shares edges with 3 Ba, and corners with 6 Si. Through its 4 O, Si shares an edge with 1 Ba, and corners with 3 Ba, 3 Zr and 1 Si (Si–O–Si 138°).", "The crystal lies 76 meV per atom above another structure of this formula, one built by analogy with a form of SrZrSi₂O₇, in space group P2_1/c. That structure has a formation energy of −3.344 eV per atom and 14.1 Å³ per atom, and is listed with 44 atoms in its primitive cell. On its own mesh of k-points, that structure's gap is 5.5 eV in r²SCAN.", "No moments survive from a start with parallel spins.", "The band gap is indirect, from a point near k = (0.67, 0, −0.29) to the zone-boundary point k = (0, 1, 0). The least direct gap lies at a point near k = (0, 0.58, 0). Here k is in the reciprocal axes of the conventional cell."]}, "run_times": {"relaxation_and_ground_state": ["The learned potential PET-MAD, first guess at the structure, which DFT may not use (11 atoms): 16 s on 4 vCPUs (AMD EPYC).", "r²SCAN single point, 2 runs (11 atoms): 17 s (75 k-points, spin-polarised) and 17 s (288 k-points) on 4 vCPUs (AMD EPYC).", "r²SCAN relaxation (11 atoms, 75 k-points, 5 steps): 10 s on 4 vCPUs (AMD EPYC).", "r²SCAN single point with band energies (11 atoms, 75 k-points, bands at 132 k-points): 10 s on 16 vCPUs (AMD EPYC).", "r²SCAN single point with band energies (11 atoms, 75 k-points, bands at 36 k-points): 13 s on 4 vCPUs (AMD EPYC).", "Together these used 7.5 vCPU-minutes."]}}